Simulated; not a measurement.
{"formula": "Fe2AuO", "space_group": "Ima2", "property": "electric field gradients and quadrupole couplings", "method": {"name": "r²SCAN", "program": "dft", "known_error": "These runs use the DFT code's usual PAW data, as the ground state did."}, "notes": ["The gradients are for atoms at rest. Vzz is the tensor's principal value of largest size. A coupling is the size of eQVzz/h, for the isotope's tabulated quadrupole moment Q (Stone, IAEA, INDC(NDS)-0833, 2021). A site's number counts its element's sites in the structure's order.", "Spin–orbit coupling is left out, which can move the gradients at and beside Au. In our tests it moved some heavy elements' by next to nothing, and Bi's in Bi₂Se₃ by over half.", "The gradients are those of the magnetic state, whose order, uneven filling of the orbitals or slight distortion can give a site a gradient or an asymmetry that the structure's symmetry forbids. Where it makes a site's atoms differ, the largest is given. An NQR line leaves out the hyperfine field of that order, which would split it.", "The remaining notes are on the crystal's structure and ground state.", "r²SCAN can give a metal moments that are too large, or that the real one lacks, and can choose the wrong order.", "r²SCAN puts the magnetic metals Cr, Fe and Co too low in energy beside many of their compounds, so this crystal's energy above the hull may be too high."], "caution": "Some of these results are doubtful; see the notes after them.", "structure": {"cell": {"a": 5.675, "b": 9.415, "c": 4.007}, "sites": [["Fe", "4a", 0, 0, 0], ["Fe", "4b", 0.25, 0.1363, 0.4274], ["Au", "4b", 0.25, 0.6455, 0.9829], ["O", "4b", 0.25, 0.1463, 0.9282]], "relaxed_in": "r²SCAN", "starting_structure": "a calculated one from the Alexandria database"}, "values": {"sites": {"Fe1": {"Vzz_1e21_V_per_m2": 8.04, "asymmetry": 0.83}, "Fe2": {"Vzz_1e21_V_per_m2": -5.46, "asymmetry": 0.26}, "Au": {"Vzz_1e21_V_per_m2": 8.31, "asymmetry": 0.8, "Vzz_axis": "along a (towards a neighbouring Fe)", "isotope": "197Au", "quadrupole_coupling_size_MHz": 110, "highest_NQR_line_MHz": 60.5}, "O": {"Vzz_1e21_V_per_m2": -1.98, "asymmetry": 0.96, "isotope": "17O", "quadrupole_coupling_size_MHz": 1.22, "highest_NQR_line_MHz": 0.326}}}, "ground_state": {"method": "r²SCAN", "program": "dft", "energy_above_hull_meV_per_atom": 236, "magnetic_order": "ferromagnetic", "kind_of_order_is_decided_in_this_method": null}, "notes_on_the_results": {"notes": ["By Löwdin's projections in the DFT code, Au's d orbitals hold 9.73 electrons, and dxy + dx²−y² − (dxz + dyz)/2 − dz² is −0.03, with z along the axis of Vzz. These counts move charge from anions to cations, so they compare only between sites with like neighbours, and to about 0.03 electron. A positive imbalance makes Vzz more positive, but uneven p orbitals, which aren't counted, often outweigh it.", "The gradient at Au is less sure than the known error says. Those of linear gold(I) were 11 to 38% too small, and those of square-planar gold(III) up to 1.9 mm/s off, most of all where the measured one is near zero.", "At Fe1, Fe2 and O, a coarser mesh of k-points may change the gradient by up to a quarter, or by 0.04 × 10²¹ V/m² where it is small.", "Where the asymmetry is near 1, Vzz's sign and axis say little.", "The remaining notes are on the crystal's structure and ground state.", "The crystal's relaxation began in space group I-42d with 8 atoms in the primitive cell, and didn't keep that symmetry.", "We don't give a verdict on whether the magnetic order is decided, which is in doubt."]}, "run_times": {"this_property": ["r²SCAN single point with electric field gradients (16 atoms, 880 k-points, spin-polarised): 2.3 min on 16 vCPUs (Intel Xeon).", "r²SCAN single point with electric field gradients on a coarser k-mesh as a check (16 atoms, 432 k-points, spin-polarised): 1.9 min on 16 vCPUs (Intel Xeon).", "r²SCAN single point (16 atoms, 360 k-points, spin-polarised): 5.5 min on 16 vCPUs (Intel Xeon).", "Together these used 2.6 vCPU-hours."]}}